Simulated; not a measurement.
{"material": "amorphous Sb₄₀Te₆₀", "family": "infrared chalcogenide glasses", "design": {"base": "Te", "second": "Sb", "second_percent": 40, "third": null, "third_percent": 0, "fourth": null, "fourth_percent": 0}, "nominal_atomic_percent": {"Sb": 40.0, "Te": 60.0}, "method": "One cell of this glass, which learned potentials quenched from the melt and DFT then relaxed. One cell's values scatter about the glass's. The melts were cooled under a load, which was chosen to bring six trial glasses near their measured densities. So fast a quench leaves more disorder than a real glass has, and the composition may really crystallise or unmix. VASP then calculated the cells in r²SCAN+rVV10 at one k-point, without spin. A cell counts as relaxed if no force is over 0.15 eV/Å. A learned potential proposes how the ions follow a strain or a field, and directions in which it slides are pinned. That can leave one cell's modulus a fifth too high. The moduli are Voigt's averages, an upper bound. Neighbours are counted within 0.4 Å of the sum of their covalent radii but not across four-membered rings, and their means are over the atoms. The mean bond length averages each kind of bond's median. The formation energy is from the elements' crystals and molecules, whose runs had their own cutoff and k-meshes, with no correction. The electrons' responses are plain r²SCAN's. The spectrum is of independent electrons on a finer mesh, with the empty bands raised by HSE06's shift. Tauc's line is fitted where α is 100,000 to 400,000 per cm. The index is at 1550 nm, from that spectrum alone. The index leaves out the defects' absorption, below the Tauc gap or under 0.25 eV in r²SCAN. A nearly gapless cell's index can be a fifth from the others'.", "check_against_measurements": {"summary": "Against measurements on chalcogenide films and glasses, this method's mean error, and its root-mean-square error in a change, were: density 3% low and 4% (32 cases, and 1 with no value); Young's modulus 14% low and 20% (32 cases); index 7% high and 11% (18 cases); dielectric constant κ 4% high and 24% (8 cases, and 2 with no value); Tauc gap 22% low and 29% (27 cases). Over amorphous materials of all sorts, they were 1% high and 2% for 50 bond lengths, and 1% high and 13% for 53 coordination numbers. Between like materials the Tauc gap did no better than predicting no change. There were too few cases to judge dielectric constant κ. No formation energy or thermal conductivity was compared.", "properties": {"density": {"bar": "met", "least_change_taken_as_resolved": "10%"}, "Young's modulus": {"bar": "missed, with an error in a change of 20%, against a bar of 13% and 44% for predicting no change", "least_change_taken_as_resolved": "22%"}, "refractive index": {"bar": "missed, with an error in a change of 11%, against a bar of 3.5% and 22% for predicting no change", "least_change_taken_as_resolved": "13%"}, "mean bond length": {"bar": "missed, with an error in a change of 2.7% among films, against a bar of 2% and 22% for predicting no change", "least_change_taken_as_resolved": "4%"}, "mean coordination number": {"bar": "missed, with an error in a change of 13% (15% among films), against a bar of 10% and 69% for predicting no change", "least_change_taken_as_resolved": "17%"}}, "failed": {"Tauc gap, between like materials": "an error in a change of 29%, against a bar of 9% and 24% for predicting no change"}}, "atoms_in_the_cell": {"Sb": 40, "Te": 60}, "density_g_per_cm3": 5.91, "youngs_modulus_gpa": 20.127, "mean_coordination": 2.74, "mean_bond_length_angstrom": 2.907, "formation_energy_ev_per_atom": 0.002, "bulk_modulus_gpa": 20.012, "shear_modulus_gpa": 7.553, "failures": [], "structure_from_the_learned_potential": {"cubic_cell_side_angstrom": 15.063, "positions_angstrom": {"Sb": [[11.65, 4.695, 3.031], [6.22, 1.183, 11.913], [1.53, 9.415, 11.748], [14.161, 3.464, 3.857], [13.704, 14.125, 3.789], [7.904, 13.283, 6.701], [4.301, 0.096, 2.016], [14.318, 7.236, 12.012], [2.243, 2.895, 1.616], [11.0, 0.849, 1.769], [3.529, 11.594, 0.959], [13.403, 1.658, 12.634], [11.121, 4.307, 7.433], [14.677, 8.271, 4.616], [11.25, 10.027, 10.759], [7.533, 8.754, 6.394], [1.695, 14.807, 9.026], [7.248, 11.098, 10.088], [2.154, 1.049, 13.423], [7.023, 6.667, 8.57], [2.641, 13.247, 5.196], [11.244, 11.853, 1.182], [6.937, 6.632, 1.069], [8.589, 3.204, 0.047], [3.323, 6.83, 2.527], [13.409, 4.05, 9.278], [11.522, 8.05, 7.046], [10.069, 14.288, 10.073], [11.374, 7.388, 14.671], [14.374, 11.328, 8.436], [8.024, 14.107, 14.432], [10.519, 9.415, 3.481], [6.001, 5.308, 12.922], [4.174, 3.686, 5.125], [3.286, 10.396, 5.294], [6.996, 10.244, 13.735], [15.054, 9.348, 0.327], [9.468, 3.787, 10.999], [4.345, 8.613, 11.521], [6.89, 2.205, 7.606]], "Te": [[9.597, 7.121, 4.89], [7.579, 11.869, 1.037], [9.242, 12.072, 11.902], [12.819, 12.399, 10.68], [4.699, 4.241, 2.039], [7.01, 4.73, 6.23], [12.715, 10.248, 5.333], [1.843, 11.433, 9.682], [1.009, 6.484, 9.898], [14.921, 13.815, 7.021], [5.098, 12.893, 3.607], [0.022, 14.418, 12.704], [13.383, 8.476, 9.36], [0.365, 5.006, 1.787], [8.788, 5.656, 13.282], [9.994, 6.333, 9.054], [7.235, 14.384, 9.367], [11.127, 14.003, 14.401], [1.535, 11.376, 13.815], [10.874, 13.496, 3.585], [2.025, 1.867, 4.272], [1.818, 13.861, 1.566], [4.251, 7.935, 8.533], [1.318, 7.116, 14.122], [12.388, 9.837, 13.575], [11.519, 3.559, 0.396], [4.751, 8.693, 14.522], [9.642, 2.077, 8.47], [5.804, 8.143, 3.187], [2.784, 6.127, 5.217], [8.218, 4.583, 2.57], [10.506, 2.358, 4.394], [13.993, 12.093, 1.66], [7.981, 0.729, 1.657], [14.017, 1.205, 1.912], [7.224, 0.6, 5.293], [8.313, 11.018, 4.362], [1.175, 9.26, 6.795], [10.646, 13.546, 7.303], [5.534, 2.81, 14.217], [3.52, 1.502, 10.974], [3.366, 5.846, 11.24], [3.558, 3.567, 7.945], [12.969, 7.54, 1.931], [12.697, 1.322, 5.795], [12.41, 4.847, 11.82], [1.904, 9.706, 2.557], [0.553, 3.336, 12.839], [7.638, 8.414, 11.087], [9.546, 1.412, 12.581], [5.183, 11.743, 11.967], [5.164, 10.416, 7.617], [1.145, 2.296, 7.755], [9.578, 10.165, 7.879], [4.919, 14.156, 14.471], [13.694, 5.979, 6.03], [13.125, 1.284, 9.817], [4.001, 14.234, 7.471], [6.554, 3.741, 10.493], [9.012, 8.606, 0.749]]}}, "structure_relaxed_by_dft": {"cubic_cell_side_angstrom": 15.211, "positions_angstrom": {"Sb": [[11.694, 4.665, 3.008], [6.331, 1.237, 12.02], [1.552, 9.552, 11.939], [14.293, 3.301, 3.765], [13.878, 14.074, 3.685], [7.855, 13.715, 6.691], [4.393, 15.202, 2.221], [14.458, 7.216, 12.2], [2.35, 2.768, 1.638], [11.063, 0.769, 1.778], [3.547, 11.624, 1.046], [13.553, 1.544, 12.753], [11.542, 4.251, 7.506], [14.818, 8.47, 4.788], [11.245, 10.174, 10.929], [7.802, 8.904, 6.545], [1.606, 14.893, 9.002], [7.316, 11.265, 10.145], [2.182, 1.042, 13.436], [7.086, 6.852, 8.782], [2.648, 13.275, 5.256], [11.309, 11.965, 1.073], [7.091, 6.706, 1.155], [8.71, 3.279, 0.021], [3.373, 6.804, 2.45], [13.708, 3.929, 9.504], [11.728, 8.14, 7.235], [10.114, 14.635, 10.045], [11.497, 7.56, 14.848], [14.567, 11.344, 8.591], [7.963, 14.247, 14.525], [10.672, 9.518, 3.565], [6.089, 5.318, 12.953], [4.086, 3.91, 5.222], [3.31, 10.409, 5.368], [7.145, 10.364, 13.848], [15.136, 9.395, 0.419], [9.553, 3.941, 11.078], [4.37, 8.702, 11.721], [6.917, 2.399, 7.592]], "Te": [[9.806, 7.226, 5.038], [7.834, 12.082, 1.12], [9.305, 12.316, 11.899], [12.831, 12.54, 10.646], [4.775, 4.238, 2.068], [6.818, 4.931, 6.3], [12.851, 10.435, 5.446], [1.846, 11.649, 9.952], [1.017, 6.49, 10.113], [15.066, 13.806, 7.024], [5.166, 12.903, 3.787], [0.055, 14.488, 12.92], [13.484, 8.597, 9.613], [0.477, 4.859, 1.711], [8.844, 5.78, 13.427], [10.227, 6.29, 8.959], [7.247, 14.577, 9.389], [11.152, 14.168, 14.53], [1.598, 11.476, 14.021], [11.031, 13.577, 3.564], [1.885, 1.927, 4.393], [1.882, 13.929, 1.609], [4.392, 7.995, 8.641], [1.289, 7.201, 14.324], [12.479, 10.044, 13.784], [11.625, 3.521, 0.373], [4.925, 8.782, 14.689], [9.695, 2.242, 8.583], [5.821, 8.104, 3.276], [2.593, 6.295, 5.128], [8.401, 4.612, 2.645], [10.651, 2.309, 4.47], [14.169, 12.361, 1.431], [8.066, 0.772, 1.581], [14.147, 1.104, 1.894], [7.175, 0.887, 5.245], [8.309, 10.997, 4.292], [1.241, 9.262, 6.97], [10.621, 13.958, 7.221], [5.578, 2.835, 14.299], [3.598, 1.282, 10.981], [3.376, 5.926, 11.48], [3.468, 3.6, 8.008], [13.125, 7.562, 1.939], [12.931, 1.408, 5.836], [12.552, 4.795, 11.964], [1.899, 9.701, 2.619], [0.542, 3.276, 12.778], [7.815, 8.636, 11.241], [9.551, 1.567, 12.609], [5.308, 11.835, 12.141], [5.224, 10.477, 7.603], [1.063, 2.272, 7.592], [9.771, 10.357, 8.041], [4.921, 14.3, 14.826], [13.717, 6.126, 6.011], [13.195, 1.166, 9.929], [3.96, 14.298, 7.526], [6.583, 3.798, 10.575], [9.153, 8.708, 0.869]]}}, "run_times": ["melt and quench on a learned NEP in LAMMPS, and an anneal on PET-MAD-S 1.6, 6 runs (100 atoms): 768 to 848 s each on 4 vCPUs (Intel Xeon).", "r²SCAN+rVV10 relaxation in VASP, 5 runs (100 atoms): 998 to 1,172 s each on 16 vCPUs (AMD EPYC, Intel Xeon).", "r²SCAN response to a field in VASP, 2 runs (100 atoms): 3,761 to 6,747 s each on 16 vCPUs (AMD EPYC, Intel Xeon).", "r²SCAN+rVV10 force constants in VASP, 2 runs (100 atoms): 703 to 732 s each on 16 vCPUs (AMD EPYC).", "r²SCAN+rVV10 elastic constants in VASP, 5 runs (100 atoms): 832 to 1,507 s each on 16 vCPUs (AMD EPYC, Intel Xeon).", "HSE06 levels in VASP, 3 runs (100 atoms): 213 to 286 s each on 16 vCPUs (AMD EPYC).", "r²SCAN optical spectrum in VASP, 3 runs (100 atoms): 654 to 739 s each on 16 vCPUs (AMD EPYC).", "r²SCAN response to a field in VASP, with no result: 53 s on 16 vCPUs (Intel Xeon)."]}